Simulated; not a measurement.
{"formula": "Cu4AgAu7", "space_group": "P-1", "property": "Mössbauer parameters", "of": {"nucleus": "197Au"}, "method": {"name": "r²SCAN", "program": "dft", "known_error": "Those of linear gold(I) were 11 to 38% too small, and those of square-planar gold(III) up to 1.9 mm/s off, most of all where the measured one is near zero."}, "notes": ["Spin–orbit coupling is left out, which can move the gradients at and beside Au. In our tests it moved some heavy elements' by next to nothing, and Bi's in Bi₂Se₃ by over half."], "caution": "Some of these results are doubtful; see the notes after them.", "structure": {"cell": {"a": 4.965, "b": 5.585, "c": 7.292, "alpha": 78.63, "beta": 71.9, "gamma": 89.75}, "sites": [["Cu", "2i", 0.1625, 0.4145, 0.3308], ["Cu", "2i", 0.3453, 0.8307, 0.6643], ["Ag", "1a", 0, 0, 0], ["Au", "1c", 0, 0.5, 0], ["Au", "2i", 0.1797, 0.9095, 0.3487], ["Au", "2i", 0.3171, 0.3375, 0.6534], ["Au", "2i", 0.4983, 0.7484, 0.9937]], "relaxed_in": "r²SCAN", "starting_structure": "a calculated one from the Alexandria database"}, "values": {"sites": {"Au1": {"isomer_shift_mm_per_s": null, "quadrupole_splitting_mm_per_s": 0.78, "Vzz_1e21_V_per_m2": 7.03, "asymmetry": 0.55, "Vzz_axis": "at 47° to its shortest bond (to Cu)"}, "Au2": {"isomer_shift_mm_per_s": null, "quadrupole_splitting_mm_per_s": -0.64, "Vzz_1e21_V_per_m2": -5.6, "asymmetry": 0.72, "Vzz_axis": "at 76° to its shortest bond (to Cu)"}, "Au3": {"isomer_shift_mm_per_s": null, "quadrupole_splitting_mm_per_s": -0.51, "Vzz_1e21_V_per_m2": -4.74, "asymmetry": 0.38, "Vzz_axis": "at 77° to its shortest bond (to Cu)"}, "Au4": {"isomer_shift_mm_per_s": null, "quadrupole_splitting_mm_per_s": -0.6, "Vzz_1e21_V_per_m2": -5.42, "asymmetry": 0.53, "Vzz_axis": "along b (towards a neighbouring Au)"}}}, "ground_state": {"method": "r²SCAN", "program": "dft", "energy_above_hull_meV_per_atom": 38, "magnetic_order": "none"}, "notes_on_the_results": {"notes": ["The parameters are for atoms at rest. Velocities are for the γ ray of 77.3 keV. The splitting has the sign of eQVzz, for the ground level's tabulated quadrupole moment Q of +547 mb (Stone, IAEA, INDC(NDS)-0833, 2021). A site's number counts its element's sites in the structure's order.", "At Au1 the isomer shift comes out as +0.84 mm/s.", "At Au1, a coarser mesh of k-points changes the quadrupole splitting by 0.05 mm/s.", "At Au2 the isomer shift comes out as +0.97 mm/s.", "At Au2, a coarser mesh of k-points changes the quadrupole splitting by 0.05 mm/s.", "At Au3 the isomer shift comes out as +1.05 mm/s.", "At Au3, a coarser mesh of k-points changes the quadrupole splitting by 0.06 mm/s.", "At Au4 the isomer shift comes out as +0.55 mm/s.", "At Au4, a coarser mesh of k-points changes the quadrupole splitting by 0.05 mm/s.", "By Löwdin's projections in the DFT code, Au1's d orbitals hold 9.77 electrons, and dxy + dx²−y² − (dxz + dyz)/2 − dz² is −0.01, with z along the axis of Vzz; Au2's d orbitals hold 9.77 electrons, and dxy + dx²−y² − (dxz + dyz)/2 − dz² is +0.01, with z along the axis of Vzz; Au4's d orbitals hold 9.77 electrons, and dxy + dx²−y² − (dxz + dyz)/2 − dz² is +0.01, with z along the axis of Vzz. These counts move charge from anions to cations, so they compare only between sites with like neighbours, and to about 0.03 electron. A positive imbalance makes Vzz more positive, but uneven p orbitals, which aren't counted, often outweigh it.", "The isomer shift is against a source in Pt, from the density at the nucleus by a straight line that is fitted to the measured shifts of 12 sites. It misses those by nearly a fifth of their range, so the shift isn't given as a value."]}, "run_times": {"this_property": ["r²SCAN single point with electric field gradients (12 atoms, 1,056 k-points): 79 s on 16 vCPUs (Intel Xeon).", "r²SCAN single point with electric field gradients on a coarser k-mesh as a check (12 atoms, 480 k-points): 44 s on 16 vCPUs (Intel Xeon).", "r²SCAN single point (12 atoms, 480 k-points): 82 s on 16 vCPUs (Intel Xeon).", "Together these used 55 vCPU-minutes."]}}